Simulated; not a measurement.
{"formula": "Ca5PtAu2", "space_group": "Pbam", "property": "relaxed structure and formation energy", "method": {"name": "r²SCAN", "program": "dft", "known_error": "On alloys and other crystals with few anions or none in our tests, it missed measured formation enthalpies by 0.05 eV per atom and volumes by 1.5% on average. Its competing phases and elements may have used any of our builds. Put on one zero, their energies agreed within 0.13 meV per atom in nine of ten, but about one magnetic run in fifty ended in another state."}, "notes": ["A learned potential took the relaxation's first steps, and DFT finished it. No distortion of lower symmetry was looked for, except any that an order of spins or orbitals brings, so the crystal may be unstable against one.", "The values with spin–orbit coupling rest on a further run, with no atom moved. All the others leave it out.", "The hull is built from a list of measured and predicted phases of these elements, in the same method. Most of those were relaxed by a learned potential and then loosely by DFT, which in a few left the potential's cell as it was.", "In our tests the cohesive energies of 22 transition metals missed by 0.4 eV per atom on average, and a compound carries its elements' errors in proportion.", "The states at the Fermi level are averaged over about 0.1 eV.", "A label such as Ca1 counts that element's sites, in the structure's order.", "The formation energy is relative to fcc Ca, fcc Pt and fcc Au.", "Our list of phases has no other structure of this formula, so none was compared."], "structure": {"cell": {"a": 7.779, "b": 12.602, "c": 4.472}, "sites": [["Ca", "2a", 0, 0, 0], ["Ca", "4g", 0.1632, 0.2991, 0], ["Ca", "4h", 0.1734, 0.5897, 0.5], ["Pt", "2c", 0, 0.5, 0], ["Au", "4h", 0.0449, 0.8299, 0.5]], "relaxed_in": "r²SCAN", "before_relaxation": {"source": "a calculated one from the Alexandria database", "space_group": "Pbam", "cell": {"a": 7.863, "b": 12.643, "c": 4.497}, "sites": [["Ca", "2a", 0, 0, 0], ["Ca", "4g", 0.1625, 0.2985, 0], ["Ca", "4h", 0.1743, 0.5887, 0.5], ["Pt", "2c", 0, 0.5, 0], ["Au", "4h", 0.0455, 0.8302, 0.5]]}}, "values": {"formation_energy_eV_per_atom": -0.753, "energy_above_hull_meV_per_atom": 24, "cohesive_energy_eV_per_atom": 3.62, "band_gap_eV": 0.0, "states_at_fermi_level_per_eV_per_atom": 0.5, "unenhanced_sommerfeld_coefficient_mJ_per_K2_per_mol_of_atoms": 1.17, "density_g_per_cm3": 5.98, "volume_Å3_per_atom": 27.4, "magnetic_order": "none", "formation_energy_with_spin_orbit_eV_per_atom": -0.747, "band_gap_with_spin_orbit_eV": 0.0, "states_at_fermi_level_with_spin_orbit_per_eV_per_atom": 0.49, "dimensions_of_bonding": 3, "is_polar": false, "nearest_neighbours_Å": {"Ca–Pt": 2.83, "Ca–Au": 3.06}, "neighbours": {"Ca1": "4 Au at 3.12 Å and 6 Ca (4 at 3.57 and 2 at 3.64 Å)", "Ca2": "1 Pt at 2.83 Å, 4 Au (2 at 3.20 and 2 at 3.21 Å) and 5 Ca (1 at 3.64, 2 at 3.68 and 2 at 3.72 Å)", "Ca3": "2 Pt at 2.85 Å, 3 Au (1 at 3.06, 1 at 3.19 and 1 at 3.94 Å) and 7 Ca at 3.52 to 3.72 Å", "Pt": "6 Ca (2 at 2.83 and 4 at 2.85 Å) [octahedron, angles 76 to 104°]", "Au": "9 Ca (8 at 3.06 to 3.21 and 1 at 3.94 Å)"}, "lowest_mixture_of_other_formulas": [{"formula": "Ca3Au2", "space_group": "R-3", "share_of_atoms": 0.536, "formation_energy_eV_per_atom": -0.747, "structure_is_by_analogy": true}, {"formula": "Ca5Pt2Au", "space_group": "I4/mcm", "share_of_atoms": 0.286, "formation_energy_eV_per_atom": -0.838, "structure_is_from": "Alexandria"}, {"formula": "Ca7Pt3", "space_group": "Pnma", "share_of_atoms": 0.179, "formation_energy_eV_per_atom": -0.769, "structure_is_by_analogy": true}], "energy_above_that_mixture_meV_per_atom": 24}, "notes_on_the_results": {"notes": ["The relaxed crystal is itself among the listed phases, one from Alexandria.", "No lower state came from starting with parallel spins."]}, "run_times": {"relaxation_and_ground_state": ["The learned potential PET-MAD, first guess at the structure, which DFT may not use (16 atoms): 15 s on 4 vCPUs (AMD EPYC).", "r²SCAN single point, 2 runs (16 atoms): 22 s (72 k-points, light settings) and 31 s (30 k-points, spin-polarised) on 4 vCPUs (AMD EPYC).", "r²SCAN single point, 3 runs (16 atoms): from 11 s (210 k-points) to 14 s (72 k-points, spin-polarised, light settings) on 16 vCPUs (AMD EPYC), summing to 37 s.", "r²SCAN relaxation (16 atoms, 135 k-points, 4 steps): 21 s on 16 vCPUs (AMD EPYC).", "r²SCAN single point with band energies (16 atoms, 120 k-points, bands at 127 k-points): 19 s on 16 vCPUs (AMD EPYC).", "r²SCAN single point with density of states (16 atoms, 48 k-points, 384-point k-mesh for the density of states): 20 s on 16 vCPUs (AMD EPYC).", "r²SCAN+SOC single point with density of states (16 atoms, 48 k-points, 384-point k-mesh for the density of states): 94 s on 16 vCPUs (AMD EPYC).", "Together these used 55 vCPU-minutes."]}}